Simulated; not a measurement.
{"formula": "Ag2CdF6", "space_group": "P-1", "property": "magnetic ground state among collinear orders", "method": {"name": "r²SCAN", "program": "dft", "known_error": "On insulators without a U in our tests, it told rightly whether a magnet has a net moment or is an antiferromagnet in 124 of 135, missed measured ordered moments by 0.4 μB on average, and gave an order to 9 of 22 that really have none. Its competing phases and elements may have used any of our builds. Put on one zero, their energies agreed within 0.13 meV per atom in nine of ten, but about one magnetic run in fifty ended in another state."}, "notes": ["The moments are spins alone, and a site's is that within a sphere whose radius is about 0.4 of its atom's shortest bond.", "A label such as F1 counts that element's sites, in the structure's order."], "caution": "Some of these results are doubtful; see the notes after them.", "structure": {"cell": {"a": 3.915, "b": 5.48, "c": 6.228, "alpha": 104.42, "beta": 105.38, "gamma": 98.21}, "sites": [["Ag", "2i", 0.3501, 0.3338, 0.6688], ["Cd", "1a", 0, 0, 0], ["F", "2i", 0.1305, 0.8883, 0.3332], ["F", "2i", 0.1932, 0.3894, 0.3284], ["F", "2i", 0.4704, 0.7584, 0.0123]], "relaxed_in": "r²SCAN", "starting_structure": "a calculated one from the Alexandria database"}, "values": {"magnetic_order": "antiferromagnetic", "kind_of_order_is_decided_in_this_method": true, "net_moment_μB_per_formula_unit": 0.0, "site_moments_μB": {"Ag": [0.55, -0.55], "F1": [0.12, -0.12], "F3": [0.1, -0.1]}, "list_of_orders": [{"order": "the ground state's order (spins opposed in all of the Ag–Ag pairs at 3.42 Å, all at 3.85 Å, none at 3.92 Å and half at 3.94 Å)", "energy_meV_per_magnetic_atom": -25}, {"order": "spins opposed in all of the Ag–Ag pairs at 3.42 Å, none at 3.85 Å, none at 3.92 Å and half at 3.94 Å", "energy_meV_per_magnetic_atom": -25}, {"order": "spins opposed in all of the Ag–Ag pairs at 3.42 Å, all at 3.85 Å, none at 3.92 Å and all at 3.94 Å", "energy_meV_per_magnetic_atom": -25}, {"order": "spins opposed in all of the Ag–Ag pairs at 3.42 Å, none at 3.85 Å, none at 3.92 Å and all at 3.94 Å", "energy_meV_per_magnetic_atom": -24}, {"order": "parallel spins", "energy_meV_per_magnetic_atom": 0}]}, "ground_state": {"method": "r²SCAN", "program": "dft", "energy_above_hull_meV_per_atom": 48}, "notes_on_the_results": {"notes": ["By their coarse meshes of k-points, the list's energies can be several meV off.", "The crystal's relaxation began in space group C2/m with 9 atoms in the primitive cell, and didn't keep that symmetry.", "Spins are opposed in all of the Ag–Ag pairs at 3.42 Å and in all at 3.85 Å. The spins form alternating (0 1 −2) layers, 2.9 Å apart.", "This is the lowest state found from 36 collinear starts. The list's distances and energies, per Ag, are from rougher runs with fewer k-points, on one structure close to the final one. With the two compared states relaxed and with the full k-points, this state lies 19.0 meV per Ag below parallel spins. The list leaves out further states.", "By our own fit to the orders' energies, the couplings compete. So a non-collinear order, which this search leaves out, is likely to be lower.", "Without a U, the gap in r²SCAN of a compound with moments on an open d shell can be several times too narrow."]}}